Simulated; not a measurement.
{"formula": "Cr2TaO6", "space_group": "P-31m", "property": "magnetic ground state among collinear orders", "method": {"name": "r²SCAN+U (U = 1 eV on Cr)", "program": "dft", "known_error": "On oxides and halides with a U in our tests, it told rightly whether a magnet has a net moment or is an antiferromagnet in 158 of 184, missed measured ordered moments by 0.3 μB on average, and gave an order to 10 of 11 that really have none. Its competing phases and elements may have used any of our builds. Put on one zero, their energies agreed within 0.13 meV per atom in nine of ten, but about one magnetic run in fifty ended in another state."}, "notes": ["The moments are spins alone, and a site's is that within a sphere whose radius is about 0.4 of its atom's shortest bond.", "The values with spin–orbit coupling rest on a further run, with no atom moved and the spins started along c. All the others leave it out.", "The polarisation is averaged over about 0.1 eV."], "caution": "Some of these results are doubtful; see the notes after them.", "structure": {"cell": {"a": 4.885, "c": 4.405}, "sites": [["Cr", "2c", "1/3", "2/3", 0], ["Ta", "1b", 0, 0, 0.5], ["O", "6k", 0.3352, 0, 0.2412]], "relaxed_in": "r²SCAN+U (U = 1 eV on Cr)", "starting_structure": "a calculated one from the Alexandria database"}, "values": {"magnetic_order": "ferromagnetic", "kind_of_order_is_decided_in_this_method": true, "net_moment_μB_per_formula_unit": 5.0, "magnetisation_T": 0.64, "site_moments_μB": {"Cr": 2.15, "Ta": 0.06, "O": -0.05}, "spin_polarisation_at_fermi_level_percent": 100, "whole_band_gap_of_the_insulating_spin_eV": 3.52, "with_spin_orbit": {"sizes_of_spin_moments_μB": {"Cr": 2.15}, "net_spin_moment_μB_per_formula_unit": 5.0}, "without_it_on_the_same_k_points": {"sizes_of_spin_moments_μB": {"Cr": 2.15}, "net_spin_moment_μB_per_formula_unit": 5.0}, "list_of_orders": [{"order": "parallel spins", "energy_meV_per_magnetic_atom": 0}, {"order": "spins opposed in 1/3 of the Cr–Cr pairs at 2.82 Å, none at 4.41 Å and 2/3 at 5.64 Å", "energy_meV_per_magnetic_atom": 21}, {"order": "spins opposed in 1/3 of the Cr–Cr pairs at 2.82 Å, none at 4.41 Å and all at 5.64 Å", "energy_meV_per_magnetic_atom": 23}, {"order": "spins opposed in 2/3 of the Cr–Cr pairs at 2.82 Å, none at 4.41 Å and none at 5.64 Å", "energy_meV_per_magnetic_atom": 26}, {"order": "spins opposed in all of the Cr–Cr pairs at 2.82 Å, none at 4.41 Å and all at 5.64 Å", "energy_meV_per_magnetic_atom": 55}]}, "ground_state": {"method": "r²SCAN+U", "program": "dft", "energy_above_hull_meV_per_atom": 50}, "notes_on_the_results": {"notes": ["By their coarse meshes of k-points, the list's energies can be several meV off.", "This is the lowest state found from 14 collinear starts. The list's distances and energies, per Cr, are from rougher runs with fewer k-points, on the structure relaxed from parallel spins. With the two compared states relaxed and with the full k-points, the best other state of short period (spins opposed in 2/3 of the pairs at 2.82 Å, none at 4.41 Å and none at 5.64 Å) lies 18.2 meV per Cr higher. An order that turns over less often, as with two layers up and two down, or unevenly, as with one spin in four, lies closer to parallel spins, at +16.5 meV per Cr with the full k-points, but isn't counted as the best other state. The list leaves out further states, from +38 up.", "The electrons with a U may settle in several states, and this is the lowest that a search found in this cell.", "It is a half-metal, with its gap in the minority spin.", "The crystal comes out as a metal with its U, which suits insulators: a U favours moments, and an order of charges or orbitals that would open a gap can be missed."]}}